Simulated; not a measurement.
{"formula": "Rb2MnI2Cl4", "space_group": "I4/mmm", "property": "magnetic ordering temperature, exchange couplings and magnons", "method": {"name": "r²SCAN+U+rVV10 (U = 1.7 eV on Mn) fit to collinear orders' energies, with a classical Monte Carlo", "program": "The DFT code and UppASD 6.0.2", "known_error": "On oxides and fluorides with a U it was mostly too low, and came within a quarter of the measured ordering temperature for 7 of 9 in our first test but only 1 of 11 in a second, where it gave 0.1 to 2 times the measured one, and it was far too high for a ferromagnetic iodide."}, "notes": ["The couplings are from the energies of collinear orders, with the relaxed crystal held. 12 runs were made, in cells of up to 36 atoms. The k-meshes have 16 to 36 points.", "The Curie–Weiss temperature is much rougher than an ordering temperature, and can have the wrong sign where couplings compete.", "A coupling's neighbours are the number of such pairs that an atom of its first site has, on average.", "With the same couplings, quantum spins S would have mean-field and Curie–Weiss temperatures (S + 1)/S times as large as these classical ones.", "With a U the couplings and magnons may still be too strong. Classical spins order too low, which can hide that in the temperature.", "The values leave out spin–orbit coupling.", "The remaining notes are on the crystal's structure and ground state.", "In our tests on five chlorides and bromides, the gap in r²SCAN with a U was up to 1.5 eV too narrow.", "With spin–orbit coupling a gap in r²SCAN+U+rVV10 is usually too narrow, so it needn't be nearer the real one than the gap without.", "r²SCAN+U+rVV10 can choose the wrong magnetic order, or give one to a crystal that really has none."], "caution": "Some of these results are doubtful; see the notes after them.", "values": {"curie_temperature_K": null, "mean_field_temperature_K": 826, "curie_weiss_temperature_K": 826, "model_keeps_the_order": true, "magnon_bandwidth_meV": 285, "mean_spins_with_what_they_induce_μB": {"Mn": 3.0}, "chief_couplings": [{"pair": "Mn–Mn", "distance_Å": 9.06, "neighbours": 2, "J_meV": 106.8}]}, "structure": {"cell": {"a": 7.813, "c": 9.06}, "sites": [["Rb", "4d", 0, 0.5, 0.25], ["Mn", "2a", 0, 0, 0], ["I", "4e", 0, 0, 0.3234], ["Cl", "8h", 0.2064, 0.2064, 0]], "relaxed_in": "r²SCAN+U+rVV10 (U = 1.7 eV on Mn)", "starting_structure": "a calculated one from the Alexandria database"}, "ground_state": {"method": "r²SCAN+U+rVV10", "program": "dft", "energy_above_hull_meV_per_atom": 132, "magnetic_order": "ferromagnetic"}, "notes_on_the_results": {"notes": ["They are fitted to E = −Σ J e·e over pairs of unit vectors, so a positive J favours parallel spins. There are 3 couplings, out to 9.1 Å, which take in those of longer bonds. Of the couplings, 2 are too small to tell from none, and taken as none. The fit misses the energies by 8.4 meV per spin, where those energies span 230 meV per spin. So large a misfit could hide weak couplings that matter, so the results are rough.", "All of one atom's couplings add up to: Mn +214 meV.", "In the model this order is stable against every small turn, so no spiral, canting or other order lies lower.", "In a classical Monte Carlo (UppASD) it orders at 25 K, against 826 K in mean field. Its couplings of over a twentieth of the strongest join the spins only into chains. The Monte Carlo's figure then rests on what little holds the order together, and on the shape of the sample that was simulated, so it isn't given as a value. Whether and where the real crystal orders would also depend on quantum fluctuations and on the anisotropy, which is left out.", "The magnons are from linear spin-wave theory without anisotropy, and the long waves depend too much on distant couplings to be settled.", "The remaining notes are on the crystal's structure and ground state.", "The crystal's relaxation moved far from the starting structure."]}, "run_times": {"this_property": ["r²SCAN+U+rVV10 single point, 10 runs (spin-polarised): from 12 s (18 atoms, 36 k-points) to 30 s (36 atoms, 16 k-points) on 16 vCPUs, summing to 3.5 min.", "r²SCAN+U+rVV10 single point, 2 runs (18 atoms, 36 k-points, spin-polarised): 51 to 54 s each on 4 vCPUs (Intel Xeon).", "UppASD, classical Heisenberg Monte Carlo temperature scan with the model's ground state and spin waves (1 spin and 1 coupling per cell, supercells of some thousands of spins): 25 s on 16 vCPUs (AMD EPYC).", "Together these used 70 vCPU-minutes."]}}